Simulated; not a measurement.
{"material": "amorphous SiO₂/largely crystalline HfO₂ with an oxide layer of 75% Y and 25% Mo", "family": "dipole layers between amorphous silica and largely crystalline hafnia", "design": {"dopant": "Y", "codopant": "Mo", "share": 25}, "added_cations_1e14_per_cm2": {"Mo": 1.81, "Y": 5.44}, "method": "Learned potentials made this structure. NEP89 quenched the two films, and PET-MAD relaxed them, and then, with every mass set to 25 u, melted the middle of the stack at 5000 K, held it at 3200 K for 4.5 ps, cooled it to 1400 K in 9 ps and then to 100 K, and relaxed it. r²SCAN at 500 eV (PAW, Γ point, dipole correction) then relaxed it for up to 12 steps, towards 0.12 eV/Å. Atoms tagged 0 stayed where the potentials put them, and those tagged 2 moved as one body. The undoped stacks' and crystalline oxides' values were calculated beforehand in the DFT code, with the same PAW files. A threshold shift is the vacuum step of a blank, which is the same stack with a layer of HfO₂, less this stack's.", "check_against_measurements": "This method missed its check: for six elements, differences between mean shifts were 0.32 V off, where 0.25 was allowed and predicting no change gives 0.44. That supports a large change's direction, and not its size. The other quantities are unchecked. No measured shift was compared for Mo. Measured with Y alone, in other stacks: −0.14 V for 0.1 nm of its oxide, and −0.22 V for 0.7 nm (Zheng et al., IEEE Transactions on Electron Devices, 2022).", "limits": "There is no silicon channel, gate metal or fixed charge, and the layer was put at the interface by hand. The potentials have no explicit long-range electrostatics. PET-MAD's energies favour large dipoles more than r²SCAN's do, so it probably exaggerates differences between layers. The slab's free faces can set its gap. The melt's height is fixed by an assumed volume for each oxide, which the added thickness mostly repeats.", "note": "This is one small glass. Its step scatters from glass to glass by 0.6 to 1.2 V, depending on the layer, so only the mean of many is a prediction. A state's shares are as the DFT code divides it among the atoms, and another division would give other shares.", "zero_of_the_shifts": "The blank only adds HfO₂ to HfO₂, which should shift nothing, yet its vacuum step lies 0.26 ± 0.05 V from that of the stack with no layer, for an unknown cause. So the zero of these shifts is unsure by about that much, and those from the blank were mostly more negative than the measured ones.", "threshold_shift_of_all_cells_V": {"mean": -0.419, "standard_error": 0.08, "cells": 128, "mean_from_the_stack_with_no_layer": -0.154}, "r2SCAN": {"vacuum_step_hafnia_less_silica_eV": -1.558, "slab_gap_eV": 2.748, "highest_filled_state_shares": {"O": 0.95, "Si": 0.0, "Hf": 0.04, "Y": 0.0, "Mo": 0.0}, "lowest_empty_state_shares": {"O": 0.4, "Si": 0.01, "Hf": 0.01, "Y": 0.01, "Mo": 0.57}, "threshold_shift_V": -0.338, "largest_force_left_eV_per_angstrom": 0.076, "dopants": {"Mo": {"effective_coordination_number": 4.1, "oxygen_bond_angstrom": 1.8, "share_of_its_oxygens_on_Si": 0.22, "share_of_its_oxygens_on_Hf": 0.22}, "Y": {"effective_coordination_number": 4.97, "oxygen_bond_angstrom": 2.237, "share_of_its_oxygens_on_Si": 0.5, "share_of_its_oxygens_on_Hf": 0.43}}, "Si_O_Si_bridges": 40, "oxygens_on_one_Si": 16, "O_O_bonds": 0}, "structure_from_the_learned_potentials": {"cell_angstrom": [10.5, 10.5, 30.0], "elements": "O O O O Si Si O Si Si Si Si O O Si O O O O Si O O O Si O O O Si Si O Si Si Si Si O O O O Si O O O Si O Si O O O O Si O O O O O O Si Si O Si O O O O O Si O O O O Si O O Hf O O O O O O O O O O O O O O Hf O Hf O Hf O O Hf O O O O O Hf Hf O Hf O O O O O Hf O Hf Hf Hf O Hf O Hf O Hf O O O O O O Hf Hf Hf O Hf O O O Hf Hf Hf O O O O Hf Hf O O Y O O Y O Y O Y Mo O O Y Mo O O O O O O Y O O", "tags": "11100110101111110100100100100100010101110111101110000011010011101010010111211112112221122211221212112121222222211222121212121112221211212112111211111111111111111111111", "positions_angstrom": [[1.747, 3.72, 11.291], [3.643, 3.562, 13.25], [1.303, 2.4, 13.702], [1.158, 9.436, 7.528], [10.282, 9.322, 8.334], [6.696, 5.898, 12.7], [6.277, 0.539, 13.802], [3.871, 9.848, 6.842], [9.487, 2.754, 17.469], [7.702, 5.45, 6.793], [3.387, 0.447, 9.61], [6.657, 6.106, 11.067], [1.144, 6.283, 10.96], [8.804, 7.935, 13.798], [3.278, 0.525, 13.795], [7.584, 10.499, 16.221], [6.388, 6.367, 6.594], [1.374, 10.155, 12.047], [8.786, 3.986, 9.186], [4.925, 8.612, 6.672], [10.261, 4.491, 9.594], [4.45, 1.598, 9.163], [5.206, 7.167, 7.355], [9.998, 1.34, 10.98], [5.641, 7.363, 8.92], [8.546, 9.056, 5.754], [4.803, 7.946, 12.357], [4.771, 2.083, 7.65], [7.656, 3.997, 6.059], [1.224, 4.87, 10.212], [1.164, 9.407, 5.916], [3.706, 4.853, 8.25], [9.131, 0.048, 6.157], [4.81, 4.951, 9.465], [3.899, 6.18, 7.314], [8.147, 3.216, 10.488], [9.299, 10.493, 7.786], [7.345, 4.588, 16.258], [7.455, 0.747, 11.478], [5.884, 9.103, 12.048], [9.624, 7.906, 7.873], [0.649, 0.267, 10.7], [4.274, 7.107, 11.059], [8.577, 1.978, 11.483], [3.788, 10.499, 11.128], [0.422, 7.996, 5.508], [1.828, 0.913, 9.765], [8.521, 4.823, 15.234], [5.376, 6.325, 10.117], [3.931, 3.467, 7.418], [6.352, 2.299, 7.518], [4.395, 0.877, 6.607], [0.125, 0.099, 5.45], [2.744, 9.601, 5.657], [5.471, 9.78, 17.509], [2.949, 10.183, 12.501], [9.46, 7.758, 6.238], [10.391, 7.878, 13.609], [7.792, 2.586, 6.864], [8.871, 6.288, 6.017], [8.699, 2.482, 12.987], [0.543, 9.893, 15.478], [8.053, 6.655, 13.198], [8.246, 1.367, 5.875], [6.974, 10.18, 12.604], [8.867, 2.793, 8.075], [1.274, 4.908, 13.574], [2.251, 5.004, 8.949], [7.91, 5.144, 8.399], [2.08, 3.613, 12.912], [3.472, 9.816, 8.43], [0.012, 9.486, 9.916], [4.177, 8.202, 17.024], [0.394, 9.478, 20.409], [1.39, 9.615, 24.547], [2.872, 7.802, 18.857], [8.342, 9.771, 20.661], [10.472, 3.866, 18.24], [5.579, 6.027, 20.572], [6.633, 6.116, 24.55], [3.07, 9.561, 20.838], [8.81, 8.001, 15.498], [1.705, 7.864, 22.73], [9.448, 9.619, 24.497], [9.444, 6.124, 24.504], [5.543, 9.43, 20.635], [0.363, 2.703, 20.588], [5.485, 0.867, 24.118], [4.235, 4.374, 22.537], [8.077, 6.12, 23.028], [0.726, 0.792, 18.722], [4.231, 7.709, 20.452], [4.235, 0.867, 22.532], [6.961, 4.369, 22.734], [7.025, 6.172, 19.167], [6.96, 0.868, 22.734], [3.076, 6.086, 20.959], [4.191, 6.127, 24.495], [8.363, 6.248, 20.951], [2.986, 4.574, 18.804], [5.489, 4.368, 24.122], [4.618, 0.911, 20.496], [6.959, 7.868, 22.736], [4.312, 4.379, 20.451], [1.708, 0.867, 22.73], [9.487, 0.868, 22.544], [9.447, 2.618, 24.499], [6.634, 9.618, 24.55], [1.706, 4.37, 22.724], [2.823, 9.616, 23.014], [4.192, 9.619, 24.487], [9.848, 0.922, 20.342], [2.01, 9.777, 19.024], [0.242, 0.866, 24.125], [9.486, 4.37, 22.545], [5.485, 7.868, 24.122], [3.355, 0.831, 18.968], [0.243, 4.367, 24.126], [8.192, 9.316, 13.23], [0.24, 7.865, 24.128], [6.306, 0.891, 19.198], [1.389, 6.113, 24.548], [8.141, 7.872, 18.946], [1.39, 2.62, 24.541], [8.125, 4.487, 19.294], [3.131, 2.644, 20.863], [7.071, 2.724, 19.298], [2.826, 6.118, 23.017], [8.075, 9.618, 23.026], [4.192, 2.619, 24.486], [9.745, 4.412, 20.428], [6.634, 2.618, 24.546], [3.641, 6.199, 16.74], [8.9, 1.681, 18.608], [8.077, 2.618, 23.024], [9.6, 7.919, 20.399], [2.824, 2.62, 23.012], [5.622, 2.732, 20.749], [8.338, 2.518, 20.915], [9.488, 7.865, 22.544], [0.218, 6.19, 19.892], [4.237, 4.314, 17.027], [6.773, 9.433, 19.135], [4.234, 7.866, 22.534], [6.566, 4.374, 13.042], [1.587, 6.926, 12.849], [5.49, 7.69, 18.699], [0.137, 8.371, 17.893], [2.029, 1.228, 15.452], [5.844, 4.075, 15.728], [1.932, 2.59, 18.953], [5.503, 4.067, 18.619], [9.943, 3.567, 14.279], [0.029, 8.353, 16.099], [10.278, 2.304, 16.137], [2.7, 9.528, 17.001], [1.589, 6.161, 18.144], [5.94, 10.43, 15.756], [1.127, 6.977, 15.896], [2.843, 2.938, 16.695], [5.075, 1.473, 15.868], [3.349, 8.568, 12.875], [7.901, 3.245, 17.124], [5.102, 8.829, 15.271], [5.502, 2.771, 13.86], [7.008, 5.852, 17.19], [5.445, 6.812, 13.316]]}, "structure_after_r2SCAN": {"cell_angstrom": [10.5, 10.5, 30.0], "elements": "O O O O Si Si O Si Si Si Si O O Si O O O O Si O O O Si O O O Si Si O Si Si Si Si O O O O Si O O O Si O Si O O O O Si O O O O O O Si Si O Si O O O O O Si O O O O Si O O Hf O O O O O O O O O O O O O O Hf O Hf O Hf O O Hf O O O O O Hf Hf O Hf O O O O O Hf O Hf Hf Hf O Hf O Hf O Hf O O O O O O Hf Hf Hf O Hf O O O Hf Hf Hf O O O O Hf Hf O O Y O O Y O Y O Y Mo O O Y Mo O O O O O O Y O O", "tags": "11100110101111110100100100100100010101110111101110000011010011101010010111211112112221122211221212112121222222211222121212121112221211212112111211111111111111111111111", "positions_angstrom": [[1.705, 3.862, 11.306], [3.59, 3.882, 13.245], [1.279, 2.664, 13.742], [1.158, 9.436, 7.528], [10.282, 9.322, 8.334], [6.745, 6.116, 12.69], [6.021, 0.804, 13.495], [3.871, 9.848, 6.842], [9.36, 3.122, 17.425], [7.702, 5.45, 6.793], [3.362, 0.466, 9.582], [6.652, 6.22, 11.058], [1.077, 6.402, 10.869], [8.713, 8.272, 13.793], [3.19, 0.655, 13.719], [7.554, 11.192, 15.705], [6.388, 6.367, 6.594], [1.337, 10.189, 11.998], [8.786, 3.986, 9.186], [4.925, 8.612, 6.672], [10.252, 4.513, 9.575], [4.45, 1.598, 9.163], [5.206, 7.167, 7.355], [9.989, 1.4, 10.943], [5.641, 7.363, 8.92], [8.546, 9.056, 5.754], [4.757, 8.029, 12.311], [4.771, 2.083, 7.65], [7.656, 3.997, 6.059], [1.193, 4.959, 10.182], [1.164, 9.407, 5.916], [3.706, 4.853, 8.25], [9.131, 0.048, 6.157], [4.801, 4.966, 9.482], [3.899, 6.18, 7.314], [8.129, 3.277, 10.49], [9.299, 10.493, 7.786], [7.281, 4.967, 16.192], [7.422, 0.809, 11.284], [5.823, 9.176, 11.918], [9.624, 7.906, 7.873], [0.622, 0.313, 10.656], [4.231, 7.128, 11.053], [8.551, 2.006, 11.439], [3.748, 10.547, 11.101], [0.422, 7.996, 5.508], [1.802, 0.945, 9.714], [8.511, 5.116, 15.211], [5.35, 6.354, 10.124], [3.931, 3.467, 7.418], [6.352, 2.299, 7.518], [4.395, 0.877, 6.607], [0.125, 0.099, 5.45], [2.744, 9.601, 5.657], [5.674, 10.247, 17.294], [2.902, 10.263, 12.465], [9.46, 7.758, 6.238], [10.3, 8.243, 13.593], [7.792, 2.586, 6.864], [8.871, 6.288, 6.017], [8.636, 2.474, 12.957], [0.593, 10.27, 15.33], [8.052, 6.954, 13.17], [8.246, 1.367, 5.875], [6.82, 10.356, 12.442], [8.867, 2.793, 8.075], [1.164, 5.165, 13.51], [2.251, 5.004, 8.949], [7.91, 5.144, 8.399], [2.016, 3.867, 12.924], [3.472, 9.816, 8.43], [-0.008, 9.506, 9.915], [4.243, 8.686, 16.928], [0.32, 9.966, 20.296], [1.312, 10.145, 24.451], [2.869, 8.344, 18.749], [8.263, 10.284, 20.613], [10.306, 4.246, 18.205], [5.506, 6.53, 20.427], [6.554, 6.647, 24.454], [2.979, 10.1, 20.736], [8.744, 8.419, 15.477], [1.626, 8.394, 22.634], [9.369, 10.15, 24.401], [9.366, 6.654, 24.408], [5.457, 9.961, 20.566], [0.298, 3.189, 20.521], [5.406, 1.397, 24.022], [4.156, 4.904, 22.441], [7.998, 6.65, 22.932], [0.657, 1.289, 18.636], [4.183, 8.226, 20.363], [4.156, 1.397, 22.436], [6.882, 4.899, 22.638], [6.984, 6.71, 19.05], [6.881, 1.398, 22.638], [3.003, 6.62, 20.854], [4.112, 6.657, 24.399], [8.281, 6.783, 20.847], [2.894, 5.099, 18.694], [5.41, 4.898, 24.025], [4.502, 1.444, 20.4], [6.88, 8.399, 22.64], [4.221, 4.894, 20.343], [1.629, 1.397, 22.634], [9.408, 1.398, 22.448], [9.368, 3.148, 24.402], [6.555, 10.149, 24.454], [1.627, 4.901, 22.628], [2.744, 10.146, 22.918], [4.113, 10.15, 24.391], [9.8, 1.412, 20.275], [1.952, 10.284, 18.911], [0.164, 1.396, 24.029], [9.408, 4.901, 22.449], [5.406, 8.398, 24.026], [3.276, 1.346, 18.844], [0.164, 4.897, 24.029], [8.023, 9.599, 13.217], [0.162, 8.396, 24.032], [6.151, 1.403, 19.102], [1.31, 6.643, 24.452], [8.117, 8.408, 18.837], [1.311, 3.15, 24.445], [8.003, 4.991, 19.234], [3.046, 3.163, 20.746], [6.968, 3.216, 19.246], [2.747, 6.648, 22.92], [7.996, 10.149, 22.93], [4.114, 3.149, 24.39], [9.657, 4.882, 20.319], [6.555, 3.148, 24.449], [3.653, 6.724, 16.665], [8.764, 2.046, 18.564], [7.998, 3.148, 22.928], [9.551, 8.395, 20.309], [2.745, 3.15, 22.916], [5.542, 3.253, 20.696], [8.279, 3.046, 20.826], [9.409, 8.395, 22.448], [0.129, 6.676, 19.759], [4.182, 4.802, 16.922], [6.742, 9.985, 19.115], [4.156, 8.397, 22.438], [6.744, 4.59, 13.061], [1.413, 7.169, 12.738], [5.477, 8.249, 18.631], [0.212, 8.852, 17.757], [2.228, 1.521, 15.437], [5.788, 4.447, 15.649], [1.837, 3.11, 18.816], [5.383, 4.509, 18.529], [9.82, 3.716, 14.215], [0.013, 8.77, 15.96], [10.141, 2.646, 16.119], [2.793, 10.063, 16.882], [1.577, 6.737, 18.041], [5.9, 10.851, 15.521], [1.086, 7.363, 15.803], [2.817, 3.41, 16.625], [4.864, 1.806, 15.602], [3.31, 8.655, 12.842], [7.774, 3.647, 17.124], [5.13, 9.177, 15.139], [5.468, 3.093, 13.744], [6.928, 6.266, 17.086], [5.447, 6.954, 13.304]]}, "run_times": ["melt and quench of 2 cells with the learned potential PET-MAD, 64 runs (167 atoms): 3,238 to 5,527 s each on 4 vCPUs (AMD EPYC, Intel Xeon).", "r²SCAN relaxation, 128 runs (167 atoms): 131 to 953 s each on 16 vCPUs (AMD EPYC, Intel Xeon).", "HSE06 single point, 4 runs (167 atoms): 482 to 805 s each on 16 vCPUs (AMD EPYC, Intel Xeon)."]}